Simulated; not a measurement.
{"formula": "K2NbI4Br2", "space_group": "C2/m", "property": "band gap", "method": {"name": "HSE06, without phonons or spin–orbit coupling", "program": "dft", "known_error": "In our one test on a magnet of a 4d or 5d metal HSE06's gap was about 2 eV wider than the measured one, and in 44 magnetic insulators of 3d metals it missed by 0.7 eV on average."}, "notes": ["Whether the gap is direct is judged in the zone of the magnetic cell, which is twice as large as the crystal's primitive cell and folds its bands.", "Spin–orbit coupling, which is left out, may narrow this gap.", "In our tests on 207 iodides, it took 0.2 eV off the gap in the median, and up to 0.5.", "An atomic sphere holds only a third to three quarters of a 4d or 5d ion's spin.", "The remaining notes are on the crystal's structure and ground state.", "r²SCAN+rVV10 can choose the wrong magnetic order, or give one to a crystal that really has none."], "structure": {"cell": {"a": 10.02, "b": 11.698, "c": 7.48, "beta": 131.76}, "sites": [["K", "4g", 0, 0.2259, 0], ["Nb", "2c", 0, 0, 0.5], ["I", "4h", 0, 0.2427, 0.5], ["I", "4i", 0.3005, 0, 0.9934], ["Br", "4i", 0.2019, 0, 0.407]], "relaxed_in": "r²SCAN+rVV10", "starting_structure": "a calculated one, made by putting other elements into a structure from the Materials Project or the Crystallography Open Database and relaxing it with the learned potential PET-OMat"}, "values": {"band_gap_eV": 1.46, "gap_type": "indirect", "least_direct_gap_eV": 1.49, "band_gap_with_spin_orbit_eV": null, "sizes_of_the_largest_moments_within_atomic_spheres_μB": {"Nb": 0.69}}, "ground_state": {"method": "r²SCAN+rVV10", "program": "dft", "energy_above_hull_meV_per_atom": 3, "band_gap_eV": 0.5, "band_gap_with_spin_orbit_eV": 0.49, "magnetic_order": "antiferromagnetic"}, "notes_on_the_results": {"notes": ["HSE06 with spin–orbit coupling isn't set up here for magnets. The change that the coupling makes in r²SCAN+rVV10 would leave a gap of 1.45 eV, but what it does to this partly filled shell there needn't hold in HSE06."]}, "run_times": {"this_property": ["HSE06 single point with band energies (18 atoms, 16 k-points, bands at 3 k-points, spin-polarised): 39 s on 32 vCPUs (AMD EPYC)."]}}